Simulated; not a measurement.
{"formula": "Sr3AlSb3", "space_group": "Cmce", "property": "point defect", "of": {"defect": "Al on Sb's site", "site": ["Sb", "8f", 0, 0.2125, 0.3929]}, "method": {"name": "r²SCAN+rVV10 supercell at one k-point, searched from several starting structures in PBEsol, corrected for its size, and set against HSE06's band edges", "program": "VASP 6.6.1, with our DFT code for the band edges and the permittivity, and pydefect 0.10.1 for the correction", "known_error": "This sort of defect wasn't checked systematically, but donors' levels deeper than 0.1 eV were 0.4 eV from measured ones on average, and anion vacancies' 0.6 eV; formation energies were 0.5 eV off for Schottky and Frenkel pairs, nearly all in halides, and a like calculation of neutral oxygen vacancies was 0.8 eV off."}, "notes": ["The remaining notes are on the crystal's structure and ground state.", "Without spin–orbit coupling, a narrow gap in r²SCAN+rVV10 of a compound of Sb, Te, Hg or Tl can be too wide as well as too narrow.", "With spin–orbit coupling a gap in r²SCAN+rVV10 is usually too narrow, so it needn't be nearer the real one than the gap without."], "caution": "Some of these results are doubtful; see the notes after them.", "values": {"host_band_gap_eV": 1.02, "stable_charges": [1, 0, -1], "transition_levels": [{"charges": "+1/0", "above_valence_band_eV": 0.18, "below_conduction_band_eV": 0.85}, {"charges": "0/-1", "above_valence_band_eV": 0.47, "below_conduction_band_eV": 0.55}], "formation_energy_with_fermi_level_at_valence_band_top_eV": {"+2": 2.02, "+1": 1.78, "0": 1.96, "-1": 2.43, "-2": 3.76}, "formation_energy_with_fermi_level_in_mid_gap_eV": 1.92, "growth_for_these_energies": {"favours_the_defect": "most", "chemical_potentials_from_elements_at_0_K_eV": {"Al": 0.0, "Sb": -1.0}, "in_equilibrium_with": ["elemental Al", "solid Sr₁₁AlSb₉ (structure by analogy)"]}, "opposite_growth": {"chemical_potentials_from_elements_at_0_K_eV": {"Al": -0.57, "Sb": -0.2}, "in_equilibrium_with": ["solid SrSb (structure by analogy)", "solid Sr₂Sb₃ from the Materials Project"], "adds_to_formation_energy_eV": 1.36}, "unpaired_electrons": {"+1": 1, "0": 0, "-1": 1}, "capture_of_a_carrier": {"charge_before": 0, "captures": "electron", "zero_phonon_line_eV": 0.55, "relaxation_energy_eV": 0.28, "mean_phonon_energy_meV": 18, "huang_rhys_factor": 15.9, "classical_barrier_to_nonradiative_capture_eV": 0.07, "emission_peak_if_radiative_eV": null, "emission_width_at_300_K_eV": null}}, "structure": {"cell": {"a": 20.421, "b": 6.906, "c": 13.524}, "sites": [["Sr", "8f", 0, 0.1888, 0.1466], ["Sr", "16g", 0.1758, 0.1968, 0.8703], ["Al", "8d", 0.4138, 0, 0], ["Sb", "8f", 0, 0.2125, 0.3929], ["Sb", "16g", 0.1605, 0.2115, 0.6223]], "relaxed_in": "r²SCAN+rVV10", "starting_structure": "a calculated one from the Materials Project"}, "ground_state": {"method": "r²SCAN+rVV10", "program": "our DFT code", "energy_above_hull_meV_per_atom": 0, "magnetic_order": "none"}, "notes_on_the_results": {"notes": ["Charges from +2 to −2 were calculated, in a supercell of 56 atoms whose images lie 10.8 Å apart. There, at one k-point, VASP relaxed 17 defect structures with PBEsol, and then, with r²SCAN+rVV10, the best at each charge that the defect held. A relaxation stops, often at its first step in the second functional, once it is predicted to gain under 4 meV more in the first or 8 meV in the second, and that gain is counted. One that runs out of steps may have up to 50 meV left. The size correction (after Kumagai and Oba) uses a static permittivity of 15.0 to 16.7 by axis. Of two sites it is on the one that is lowest at a charge of −2, by 0.65 eV in PBEsol. Its other charges were started only there, and on another site its levels may differ.", "Aligned by the mean electrostatic potential, HSE06's valence-band top lies 0.18 eV below r²SCAN+rVV10's, and its conduction-band bottom 0.07 eV above r²SCAN+rVV10's, whose gap is 0.77 eV with the supercell's settings. These values leave out spin–orbit coupling, which narrows the ground state's gap by 0.18 eV. Unless it is said below, a deep level stays put while those edges move, so its depth changes by that edge's shift.", "At a charge of −1, with one unpaired electron and 34% of the atoms' spin on one Al, it has 2 Al at 2.61 Å and 6 Sr at 3.31 to 3.72 Å, where Sb had 2 Al at 2.71 Å and 6 Sr at 3.33 to 3.66 Å. At a charge of 0, it has 2 Al at 2.63 Å and 5 Sr at 3.33 to 3.64 Å, where Sb had 2 Al at 2.71 Å and 6 Sr at 3.33 to 3.66 Å. At a charge of +1, with one unpaired electron and 55% of the atoms' spin on one Al and two Sb, it has 2 Al at 2.67 Å and 5 Sr at 3.36 to 3.67 Å, where Sb had 2 Al at 2.71 Å and 6 Sr at 3.33 to 3.66 Å.", "At a charge of 0 the defect can capture an electron from the conduction-band bottom, which frees 0.55 eV. The atoms then move, by 4.0 amu^½ Å in mass-weighted distance, and give 0.28 eV to phonons, so the emission peaks at 0.27 eV. Of that relaxation, 0.07 eV is the correction for the cell's size, mostly for the ions' polarisation beyond it. The motion and its forces are only those within the cell. By the forces that set off that motion, the phonons' mean energy is 18 meV, and so the Huang–Rhys factor is 16. That makes the band 0.17 eV wide at half its height in the cold, and 0.29 eV at 300 K. The two states' parabolas cross 0.07 eV up, which is the classical barrier to capture without light. Any error in HSE06's gap passes into these energies. Stiff modes rule the phonons' mean energy, so the Huang–Rhys factor is a lower bound. By these energies so much of what the capture frees goes to phonons that it would hardly give light, so its peak and width are only for information. In our tests in GaN, this method's emission peaks were 0.15 to 0.9 eV too low.", "At a charge of +2, where it isn't stable, the last carriers may be the band's own, which only so small a cell holds near the defect. The level (+1/0) lies inside r²SCAN's own valence band, and would leave the gap if it moved with that edge to HSE06's. Only the nearest neighbours are listed, so longer bonds may be left out.", "The remaining notes are on the crystal's structure and ground state.", "The ground state's band edges weren't searched for again with spin–orbit coupling, so its gap with that may be too wide."]}, "run_times": {"this_property": ["Our DFT code, r²SCAN single point (28 atoms, 12 k-points): 20 s on 4 vCPUs (Intel Xeon).", "Our DFT code, r²SCAN single point (28 atoms, 48 k-points): 72 s on 16 vCPUs (Intel Xeon).", "Our DFT code, r²SCAN single point with band energies, 3 runs (28 atoms): from 20 s (45 k-points, bands at 4 k-points) to 64 s (45 k-points, bands at 49 k-points) on 16 vCPUs (Intel Xeon), summing to 1.9 min.", "Our DFT code, HSE06 single point (28 atoms, 6 k-points): 78 s on 32 vCPUs (Intel Xeon).", "Our DFT code, r²SCAN DFPT Γ-point phonons, permittivity and Born charges with their ground state (28 atoms, 45 k-points, 128-point k-mesh for the field's response in a reduced basis): 33 min on 32 vCPUs (Intel Xeon).", "pydefect, finite-size charge corrections, 19 runs: 2 to 3 s each on 4 vCPUs (AMD EPYC), summing to 44 s.", "Its runs, timed or not, include those on the perfect crystal, and any on an element, but not those behind its hull of competing phases."]}}